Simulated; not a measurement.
{"formula": "C6H10N3O6PZn", "space_group": "P-1", "property": "band gap", "method": {"name": "HSE06, without phonons or spin–orbit coupling, but for the values that name the coupling", "program": "dft", "known_error": "In our tests on crystals other than halides to which it gave 4 to 6 eV, HSE06 missed 14 measured band gaps by 0.4 eV on average, nearly always too narrow, and 28 edges of absorption by as much, either way."}, "notes": ["Coordinates of k are in the reciprocal axes of the conventional cell."], "structure": {"cell": {"a": 5.157, "b": 9.451, "c": 10.668, "alpha": 86.48, "beta": 84.1, "gamma": 76.11}, "sites": [["Zn", "2i", 0.2008, 0.1877, 0.4551], ["C", "2i", 0.0746, 0.529, 0.6587], ["C", "2i", 0.1852, 0.5198, 0.1765], ["C", "2i", 0.3078, 0.3902, 0.2328], ["C", "2i", 0.4253, 0.8554, 0.8476], ["C", "2i", 0.4228, 0.7069, 0.7975], ["C", "2i", 0.49, 0.1615, 0.0181], ["P", "2i", 0.2845, 0.8625, 0.3942], ["O", "2i", 0.0672, 0.7766, 0.4042], ["O", "2i", 0.1609, 0.024, 0.3609], ["O", "2i", 0.25, 0.1683, 1.002], ["O", "2i", 0.3263, 0.8284, 0.0676], ["O", "2i", 0.4313, 0.8432, 0.5127], ["O", "2i", 0.499, 0.8021, 0.2814], ["N", "2i", 0.0554, 0.4328, 0.7542], ["N", "2i", 0.1409, 0.3609, 0.3361], ["N", "2i", 0.1484, 0.9491, 0.8473], ["H", "2i", 0.0119, 0.9027, 0.9042], ["H", "2i", 0.0801, 0.9625, 0.7579], ["H", "2i", 0.1413, 0.0498, 0.8813], ["H", "2i", 0.1884, 0.334, 0.7608], ["H", "2i", 0.2426, 0.5173, 0.5878], ["H", "2i", 0.2493, 0.5841, 0.0979], ["H", "2i", 0.3029, 0.6517, 0.8656], ["H", "2i", 0.3209, 0.7296, 0.711], ["H", "2i", 0.4231, 0.8127, 0.1944], ["H", "2i", 0.4421, 0.0911, 0.214]], "relaxed_in": "r²SCAN+rVV10", "starting_structure": "a measured one from the Crystallography Open Database"}, "values": {"band_gap_eV": 6.0, "gap_type": "indirect, but nearly direct", "valence_top_at": "zone-boundary point k = (0, 0, 0.5)", "conduction_bottom_at": "zone-boundary point k = (0, 0.5, 0)", "least_direct_gap_eV": 6.01, "least_direct_gap_at": "zone-boundary point k = (0, 0.5, 0)", "band_gap_with_spin_orbit_eV": 6.0}, "ground_state": {"method": "r²SCAN+rVV10", "program": "dft", "energy_above_hull_meV_per_atom": 120, "band_gap_eV": 5.03, "magnetic_order": "none"}, "notes_on_the_results": {"notes": ["Spin–orbit coupling doesn't change the gap in r²SCAN on this structure, and so is taken not to change HSE06's."]}, "run_times": {"this_property": ["HSE06 single point with band energies (54 atoms, 12 k-points, bands at 4 k-points): 26 s on 16 vCPUs (AMD EPYC).", "r²SCAN single point, 2 runs (54 atoms): 11 s (24 k-points) and 24 s (84 k-points) on 16 vCPUs (AMD EPYC).", "r²SCAN single point with band energies, 2 runs (54 atoms, 24 k-points): 12 s (bands at 14 k-points) and 29 s (bands at 81 k-points) on 16 vCPUs (AMD EPYC).", "r²SCAN+SOC single point with band energies (54 atoms, 24 k-points, with a search for the band edges over many further k-points): 30 s on 16 vCPUs (AMD EPYC).", "Together these used 35 vCPU-minutes.", "Of these, the runs added for a study of the band edges with spin–orbit coupling (methods run: r²SCAN, r²SCAN+SOC) used 28 vCPU-minutes.", "A calculation may also rest on runs that weren't added for it."]}}